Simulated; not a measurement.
{"formula": "Cr4AlB6", "space_group": "Cmmm", "property": "magnetic ground state among collinear orders", "method": {"name": "r²SCAN", "program": "dft", "known_error": "On metals of V to Ni other than oxides and halides in our tests, it told rightly whether a magnet has a net moment or is an antiferromagnet in 82 of 96, made strong magnets' net moments 14% too large on average, and gave moments to 13 of 22 that have no magnetic order."}, "notes": ["The moments are spins alone, and a site's is that within a sphere whose radius is about 0.4 of its atom's shortest bond.", "A label such as Cr1 counts that element's sites, in the structure's order.", "The polarisation is averaged over about 0.1 eV.", "Moments that are too large can reverse the polarisation's sign, as they do in iron.", "In our tests r²SCAN made most magnetic metals' net moments too large, a few by over half. A weak moment can be several times too large, and even a large one may not be real."], "caution": "Some of these results are doubtful; see the notes after them.", "structure": {"cell": {"a": 2.948, "b": 21.14, "c": 2.996}, "sites": [["Cr", "4i", 0, 0.0764, 0], ["Cr", "4i", 0, 0.3123, 0], ["Al", "2c", 0.5, 0, 0.5], ["B", "4j", 0, 0.1483, 0.5], ["B", "4j", 0, 0.2297, 0.5], ["B", "4j", 0, 0.3951, 0.5]], "relaxed_in": "r²SCAN", "starting_structure": "a calculated one from the Materials Cloud three-dimensional crystals database, as copied in the data set Massive Atomic Diversity"}, "values": {"magnetic_order": "ferrimagnetic", "kind_of_order_is_decided_in_this_method": true, "net_moment_μB_per_formula_unit": 2.73, "magnetisation_T": 0.34, "site_moments_μB": {"Cr1": -0.43, "Cr2": 1.83, "B2": -0.04}, "spin_polarisation_at_fermi_level_percent": 45, "list_of_orders": [{"order": "parallel spins on Cr2 with Cr1 opposed", "energy_meV_per_magnetic_atom": 0}, {"order": "spins opposed in all of the Cr1–Cr2 pairs at 2.78 Å, none of the Cr2–Cr2 pairs at 2.95 Å, none of the Cr1–Cr1 pairs at 3.00 Å, none of the Cr2–Cr2 pairs at 3.02 Å and all of the Cr1–Cr1 pairs at 3.23 Å", "energy_meV_per_magnetic_atom": 10.1}, {"order": "spins opposed in half of the Cr1–Cr2 pairs at 2.78 Å, all of the Cr2–Cr2 pairs at 2.95 Å, none of the Cr1–Cr1 pairs at 3.00 Å, half of the Cr2–Cr2 pairs at 3.02 Å and all of the Cr1–Cr1 pairs at 3.23 Å", "energy_meV_per_magnetic_atom": 15.1}]}, "ground_state": {"method": "r²SCAN", "program": "dft", "energy_above_hull_meV_per_atom": 0}, "notes_on_the_results": {"notes": ["By their coarse meshes of k-points, the list's energies can be several meV off.", "This is the lowest state found from 29 collinear starts. The list's distances and energies, per magnetic atom, are from rougher runs with fewer k-points, on the structure relaxed from parallel spins. With the two compared states relaxed and with the full k-points, the best other state whose large spins aren't parallel lies 7.7 meV per magnetic atom higher. The list leaves out further states, from +17.4 up. The atoms that count as magnetic here are half of the Cr."]}}